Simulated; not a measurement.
{"formula": "Ba5Pt2O9", "space_group": "P321", "property": "relaxed structure and formation energy", "method": {"name": "r²SCAN", "program": "our DFT code", "known_error": "On oxides and halides in our tests, it missed measured formation enthalpies by 0.07 eV per atom and volumes by 1% on average. Its competing phases and elements may have used one too. Put on one zero, their energies agreed within 0.13 meV per atom in nine of ten, but about one magnetic run in fifty ended in another state."}, "notes": ["A learned potential took the relaxation's first steps, and DFT finished it. No distortion of lower symmetry was looked for, except any that an order of spins or orbitals brings, so the crystal may be unstable against one.", "The values with spin–orbit coupling rest on a further run, with no atom moved. All the others leave it out. In our tests on six compounds, our DFT code and VASP differed by 0.01 eV per atom on average in the coupling's effect on the formation energy.", "The hull is built from a list of measured and predicted phases of these elements, in the same method. Most of those were relaxed by a learned potential and then loosely by DFT, which in a few left the potential's cell as it was.", "In our tests the cohesive energies of 22 transition metals missed by 0.4 eV per atom on average, and a compound carries its elements' errors in proportion.", "A label such as Ba1 counts that element's sites, in the structure's order.", "The formation energy is relative to bcc Ba, fcc Pt and O₂ molecules.", "Our list of phases has no other structure of this formula, so none was compared.", "In our tests on compounds of Rh, Ir, Pd, Pt or Au with oxygen or a halogen, the gap in r²SCAN was typically 30 to 50% narrower than HSE06's, which may itself be too wide.", "With spin–orbit coupling a gap in r²SCAN is usually too narrow, so it needn't be nearer the real one than the gap without."], "caution": "Some of these results are doubtful; see the notes after them.", "structure": {"cell": {"a": 10.188, "c": 8.926}, "sites": [["Ba", "1a", 0, 0, 0], ["Ba", "2d", "1/3", "2/3", 0.2466], ["Ba", "3e", 0.6339, 0, 0], ["Ba", "3f", 0.6697, 0, 0.5], ["Ba", "6g", 0.0313, 0.3347, 0.7361], ["Pt", "2c", 0, 0, 0.3458], ["Pt", "2d", "1/3", "2/3", 0.5912], ["Pt", "2d", "1/3", "2/3", 0.9001], ["O", "3f", 0.1484, 0, 0.5], ["O", "6g", 0.0069, 0.8329, 0.2215], ["O", "6g", 0.1718, 0.6497, 0.7458], ["O", "6g", 0.1754, 0.4897, 0.0251], ["O", "6g", 0.1764, 0.4938, 0.4664]], "relaxed_in": "r²SCAN", "before_relaxation": {"source": "a calculated one from the Materials Project", "space_group": "P321", "cell": {"a": 10.249, "c": 8.967}, "sites": [["Ba", "1a", 0, 0, 0], ["Ba", "2d", "1/3", "2/3", 0.2477], ["Ba", "3e", 0.6342, 0, 0], ["Ba", "3f", 0.6702, 0, 0.5], ["Ba", "6g", 0.0315, 0.335, 0.7367], ["Pt", "2c", 0, 0, 0.3461], ["Pt", "2d", "1/3", "2/3", 0.5926], ["Pt", "2d", "1/3", "2/3", 0.9007], ["O", "3f", 0.1482, 0, 0.5], ["O", "6g", 0.0068, 0.8328, 0.2222], ["O", "6g", 0.1725, 0.6504, 0.747], ["O", "6g", 0.1749, 0.49, 0.0254], ["O", "6g", 0.176, 0.4942, 0.4681]]}}, "values": {"formation_energy_eV_per_atom": -2.183, "energy_above_hull_meV_per_atom": 0, "cohesive_energy_eV_per_atom": 5.13, "band_gap_eV": 2.4, "gap_is_direct": false, "least_direct_gap_eV": 2.42, "density_g_per_cm3": 7.58, "volume_Å3_per_atom": 16.72, "magnetic_order": "none", "formation_energy_with_spin_orbit_eV_per_atom": -2.194, "band_gap_with_spin_orbit_eV": 2.28, "least_direct_gap_with_spin_orbit_eV": 2.3, "dimensions_of_bonding": 3, "is_polar": false, "nearest_neighbours_Å": {"Pt–O": 2.02, "Ba–O": 2.59}, "neighbours": {"Ba1": "6 O at 2.63 Å [distorted BaO₆ trigonal prism]", "Ba2": "6 O (3 at 2.59 and 3 at 2.62 Å) [distorted BaO₆ trigonal prism]", "Ba3": "8 O at 2.80 to 2.83 Å", "Ba4": "10 O at 2.82 to 3.12 Å", "Ba5": "9 O at 2.72 to 3.00 Å", "Pt1, Pt2 and Pt3": "6 O at 2.02 to 2.09 Å [PtO₆ octahedron, angles 80 to 94°]", "O1 and O3": "2 Pt at 2.04 to 2.09 Å (83 to 85° apart) and 4 Ba at 2.75 to 2.92 Å", "O2, O4 and O5": "1 Pt at 2.02 to 2.06 Å and 5 Ba at 2.59 to 3.12 Å"}, "shortest_distances_of_other_pairs_Å": {"Pt–Pt": 2.75, "Ba–Pt": 3.08, "Ba–Ba": 3.71}, "lowest_mixture_of_other_formulas": [{"formula": "Ba4PtO6", "space_group": "R-3c", "share_of_atoms": 0.688, "formation_energy_eV_per_atom": -2.367, "structure_is_from": "the Materials Project"}, {"formula": "BaPtO3", "space_group": "P6_3cm", "share_of_atoms": 0.312, "formation_energy_eV_per_atom": -1.738, "structure_is_by_analogy": true}], "energy_above_that_mixture_meV_per_atom": -13}, "notes_on_the_results": {"notes": ["Through its 6 to 10 O, each Ba shares faces with 0 to 6 Ba and 2 to 4 Pt, edges with 4 to 9 Ba, and corners with 4 to 8 Ba and 0 to 4 Pt. Through its 6 O, each Pt shares faces with 7 Ba and 1 Pt, and corners with 6 Ba.", "The relaxed crystal is itself among the listed phases, one from the Materials Project, and the Materials Project or the COD lists a sample in its space group.", "No moments survive from a start with parallel spins.", "The band gap is indirect, from Γ to M. The least direct gap lies at M.", "Its band edges weren't searched for again with spin–orbit coupling, so its gap with that may be too wide."]}, "run_times": {"relaxation_and_ground_state": ["The learned potential PET-MAD, first guess at the structure, which DFT may not use (48 atoms): 12 s on 4 vCPUs (AMD EPYC).", "Our DFT code, r²SCAN single point, 2 runs (48 atoms): 29 s (18 k-points, spin-polarised) and 40 s (80 k-points) on 16 vCPUs (AMD EPYC).", "Our DFT code, r²SCAN single point (48 atoms, 9 k-points): 26 s on 4 vCPUs (AMD EPYC).", "Our DFT code, r²SCAN relaxation (48 atoms, 18 k-points, 4 steps): 33 s on 16 vCPUs (AMD EPYC).", "Our DFT code, r²SCAN single point with band energies, 2 runs (48 atoms, 18 k-points): 26 s (bands at 11 k-points) and 48 s (bands at 33 k-points) on 16 vCPUs (AMD EPYC).", "Our DFT code, r²SCAN+SOC single point with band energies (48 atoms, 9 k-points, bands at 8 k-points): 64 s on 16 vCPUs (AMD EPYC).", "Together these used 67 vCPU-minutes."]}}